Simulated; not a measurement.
{"formula": "Li4Mn3Fe3Sb2O16", "space_group": "P1", "property": "refractive index and optical absorption", "method": {"name": "r²SCAN+U by independent particles, moved to HSE06's gap, without excitons, local fields, phonons or spin–orbit coupling", "program": "dft", "known_error": "We have no test on magnets, and in our tests on 54 other crystals with direct gaps over 1.2 eV, it missed the refractive index measured below the gap by 3% on average."}, "notes": ["In a magnet one shift for all transitions is crude, and those within an ion's own shell, which colour many such crystals, are missing. If p, d or f levels of Sb form a band edge, spin–orbit coupling mixes them, which can brighten a weak or forbidden transition, though not one that parity forbids, and can shrink the spread between polarisations.", "The onsets share the error of HSE06's gap. In our tests on 44 magnetic insulators of 3d metals, HSE06 missed the measured gap, mostly an edge of absorption, by 0.7 eV on average, and was usually too wide.", "The remaining notes are on the crystal's structure and ground state.", "In our tests on oxides, the gap in r²SCAN with a U missed measured ones by 0.5 eV on average, and was about as often too wide as too narrow.", "r²SCAN+U can choose the wrong magnetic order, or give one to a crystal that really has none."], "caution": "The crystal's structure or ground state is in some doubt; see the notes after the results.", "structure": {"cell": {"a": 5.876, "b": 5.925, "c": 9.668, "alpha": 89.94, "beta": 89.5, "gamma": 60.77}, "sites": [["Li", "1a", 0, 0, 0], ["Li", "1a", 0.0001, 0.9845, 0.5003], ["Li", "1a", 0.3331, 0.318, 0.4176], ["Li", "1a", 0.6681, 0.6652, 0.918], ["Mn", "1a", 0.164, 0.168, 0.7251], ["Mn", "1a", 0.1767, 0.6539, 0.7252], ["Mn", "1a", 0.341, 0.8183, 0.224], ["Fe", "1a", 0.6606, 0.1569, 0.7275], ["Fe", "1a", 0.8275, 0.8253, 0.2266], ["Fe", "1a", 0.8318, 0.3309, 0.2266], ["Sb", "1a", 0.3336, 0.3353, 0.9989], ["Sb", "1a", 0.6678, 0.6497, 0.4986], ["O", "1a", 0.0128, 0.9844, 0.8119], ["O", "1a", 0.0146, 0.9861, 0.3137], ["O", "1a", 0.0381, 0.5051, 0.8629], ["O", "1a", 0.1549, 0.1803, 0.102], ["O", "1a", 0.1703, 0.6668, 0.1073], ["O", "1a", 0.3216, 0.3339, 0.6267], ["O", "1a", 0.3334, 0.8071, 0.6023], ["O", "1a", 0.4647, 0.0367, 0.8564], ["O", "1a", 0.5133, 0.9461, 0.3575], ["O", "1a", 0.5151, 0.4527, 0.8653], ["O", "1a", 0.537, 0.482, 0.3658], ["O", "1a", 0.6567, 0.6633, 0.1226], ["O", "1a", 0.6629, 0.1575, 0.1092], ["O", "1a", 0.8117, 0.8359, 0.6034], ["O", "1a", 0.8427, 0.3192, 0.6094], ["O", "1a", 0.9661, 0.514, 0.3591]], "relaxed_in": "r²SCAN+U (U = 1.7 eV on Mn and 2.5 eV on Fe)", "starting_structure": "a calculated one from the Materials Project"}, "values": {"refractive_index_at_long_wavelengths": 2.08, "electronic_permittivity": 4.31, "refractive_index_at_589_nm": 2.19, "refractive_index_at_589_nm_by_polarisation": {"at 7° from c": 2.15, "at 10° from b": 2.2, "at 21° from a": 2.23}, "birefringence_at_long_wavelengths": 0.072, "birefringence_at_589_nm": 0.083, "abbe_number": null, "onset_of_direct_absorption_at_1_per_μm_eV": 2.5, "onset_above_band_gap_eV": 0.08, "onset_of_direct_absorption_at_10_per_μm_eV": 4.25, "direct_absorption_at_589_nm_per_μm": 0, "efficiency_of_an_ideal_solar_cell_0.5_μm_thick_by_direct_absorption_percent": 12.3}, "ground_state": {"method": "r²SCAN+U", "program": "dft", "energy_above_hull_meV_per_atom": 7, "magnetic_order": "ferrimagnetic"}, "notes_on_the_results": {"notes": ["Every transition is moved up by 1.16 eV, which makes the least direct gap 2.42 eV, as in HSE06. That is also its band gap.", "The transition across r²SCAN+U's least direct gap, at Γ, is weak: its Kane energy 2|p|²/m is 0.01 eV, as a mean over polarisations. The first transition at that point whose mean Kane energy is 1 eV or more lies 2.81 eV higher.", "Some polarisation reaches 1 per μm at 2.46 eV, and at 2.55 eV all of them do, a spread of 0.09 eV. The first polarisation lies at 51° from a and the last at 34° from b, 77° apart.", "Up to 9 eV, the mean ε₂, smoothed by 0.1 eV, has peaks of 1.3 at 3.1 eV and 4.4 at 6.2 eV.", "The mean index rises by 0.2032 from 656 to 486 nm, for an Abbe number of 5.9, which doesn't count, since the crystal absorbs at or near those wavelengths.", "Sunlight (AM1.5G) offers 7.3 mA/cm² above the band gap of 2.42 eV, of which a film 500 nm thick on a mirror, with no reflection at its front, absorbs 6.3. With only the radiative loss of a perfect absorber with that gap, a film's efficiency would be 12.3%.", "The remaining notes are on the crystal's structure and ground state.", "The crystal's relaxation began in space group Cm with 28 atoms in the primitive cell, and didn't keep that symmetry."]}, "run_times": {"this_property": ["HSE06 single point with band energies (28 atoms, 32 k-points, bands at 5 k-points, spin-polarised): 1.7 min on 16 vCPUs (AMD EPYC).", "r²SCAN+U single point with independent-particle optics (28 atoms, 168 k-points, 84-point k-mesh for the optics, 218 bands, k·p interpolation between the k-points, spin-polarised): 4.8 min on 16 vCPUs (Intel Xeon).", "r²SCAN+U single point with independent-particle optics (28 atoms, 168 k-points, 1 k-point for the optics, 65 empty bands, spin-polarised): 6.7 min on 16 vCPUs (Intel Xeon).", "Together these used 3.5 vCPU-hours."]}}